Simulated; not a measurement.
{"formula": "CuV2(P2O7)2", "space_group": "P2_1/c", "property": "electric field gradients and quadrupole couplings", "method": {"name": "r²SCAN+U (U = 1 eV on V)", "program": "dft", "known_error": "In our tests on 74 crystals, none a known magnet or with a U, 83 quadrupole couplings lay typically 10% from the measured ones, but small ones can be far off, and in four salts with nearly degenerate d orbitals Fe's Mössbauer splittings were mostly 1.6 to 3 times too large."}, "notes": ["The gradients are for atoms at rest. Vzz is the tensor's principal value of largest size. A coupling is the size of eQVzz/h, for the isotope's tabulated quadrupole moment Q (Stone, IAEA, INDC(NDS)-0833, 2021). A site's number counts its element's sites in the structure's order.", "The gradients are those of the magnetic state, whose order, uneven filling of the orbitals or slight distortion can give a site a gradient or an asymmetry that the structure's symmetry forbids. Where it makes a site's atoms differ, the largest is given. An NQR line leaves out the hyperfine field of that order, which would split it.", "The remaining notes are on the crystal's structure and ground state.", "r²SCAN+U can choose the wrong magnetic order, or give one to a crystal that really has none."], "caution": "Some of these results are doubtful; see the notes after them.", "values": {"sites": {"Cu": {"Vzz_1e21_V_per_m2": -8.7, "asymmetry": 0.13, "Vzz_axis": "at 87° to its shortest bond (to O)", "isotope": "63Cu", "quadrupole_coupling_size_MHz": 46.3, "highest_NQR_line_MHz": 23.2}, "V": {"Vzz_1e21_V_per_m2": -7.97, "asymmetry": 0.26, "isotope": "51V", "quadrupole_coupling_size_MHz": 10.0, "highest_NQR_line_MHz": 2.13}, "P1": {"Vzz_1e21_V_per_m2": 4.76, "asymmetry": 0.76}, "P2": {"Vzz_1e21_V_per_m2": 4.36, "asymmetry": 0.52}, "O1": {"Vzz_1e21_V_per_m2": 9.5, "asymmetry": 0.02, "isotope": "17O", "quadrupole_coupling_size_MHz": 5.88, "highest_NQR_line_MHz": 1.76}, "O2": {"Vzz_1e21_V_per_m2": 8.69, "asymmetry": 0.97, "isotope": "17O", "quadrupole_coupling_size_MHz": 5.38, "highest_NQR_line_MHz": 1.43}, "O3": {"Vzz_1e21_V_per_m2": 10.2, "asymmetry": 0.1, "isotope": "17O", "quadrupole_coupling_size_MHz": 6.33, "highest_NQR_line_MHz": 1.89}, "O4": {"Vzz_1e21_V_per_m2": 9.68, "asymmetry": 0.85, "isotope": "17O", "quadrupole_coupling_size_MHz": 5.99, "highest_NQR_line_MHz": 1.62}, "O5": {"Vzz_1e21_V_per_m2": 13.6, "asymmetry": 0.47, "isotope": "17O", "quadrupole_coupling_size_MHz": 8.4, "highest_NQR_line_MHz": 2.42}, "O6": {"Vzz_1e21_V_per_m2": 10.2, "asymmetry": 0.12, "isotope": "17O", "quadrupole_coupling_size_MHz": 6.29, "highest_NQR_line_MHz": 1.88}, "O7": {"Vzz_1e21_V_per_m2": 9.86, "asymmetry": 0.27, "isotope": "17O", "quadrupole_coupling_size_MHz": 6.1, "highest_NQR_line_MHz": 1.8}}}, "structure": {"cell": {"a": 6.604, "b": 5.197, "c": 16.88, "beta": 111.15}, "sites": [["Cu", "2a", 0, 0, 0], ["V", "4e", 0.21, 0.2491, 0.8836], ["P", "4e", 0.1164, 0.2523, 0.6697], ["P", "4e", 0.4532, 0.232, 0.5964], ["O", "4e", 0.0132, 0.5309, 0.8828], ["O", "4e", 0.0359, -0.0067, 0.1185], ["O", "4e", 0.1251, 0.2198, 0.258], ["O", "4e", 0.2584, 0.2023, 0.0145], ["O", "4e", 0.3595, 0.2261, 0.6717], ["O", "4e", 0.375, 0.5643, 0.3817], ["O", "4e", 0.465, 0.035, 0.4092]], "relaxed_in": "r²SCAN+U (U = 1 eV on V)", "starting_structure": "a guess, made by putting other elements into another crystal's structure, and relaxing or resizing it with learned potentials"}, "ground_state": {"method": "r²SCAN+U", "program": "dft", "energy_above_hull_meV_per_atom": 0, "magnetic_order": "ferrimagnetic"}, "notes_on_the_results": {"notes": ["Among the atoms of Cu, Vzz lies along 2 different directions.", "By Löwdin's projections, Cu's d orbitals hold 9.29 electrons, and dxy + dx²−y² − (dxz + dyz)/2 − dz² is −0.60, with z along the axis of Vzz. These counts move charge from anions to cations, so they compare only between sites with like neighbours, and to about 0.03 electron. A positive imbalance makes Vzz more positive, but uneven p orbitals, which aren't counted, often outweigh it.", "Where the asymmetry is near 1, Vzz's sign and axis say little.", "The remaining notes are on the crystal's structure and ground state.", "The electrons with a U may settle in several states, and this is the lowest that a search found in this cell.", "The crystal has moments on Cu, which has no U, and in our tests on such compounds the gap in r²SCAN+U was typically a third of HSE06's."]}, "run_times": {"this_property": ["r²SCAN+U single point with electric field gradients (42 atoms, 80 k-points, spin-polarised): 2.7 min on 16 vCPUs (Intel Xeon).", "r²SCAN+U single point (42 atoms, 80 k-points, spin-polarised): 4.5 min on 16 vCPUs (Intel Xeon).", "Together these used 1.9 vCPU-hours."]}}